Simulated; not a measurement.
{"title": "On α-AlF₃(01-12) with one added AlF₃ unit, one Al atom takes 1 I in exchange for the surface's halide", "sort": "ligand exchange", "process": "A model of a step in thermal atomic layer etching. Materials and reagents are varied systematically, so this pair needn't be a known or workable etch.", "surface": "α-AlF₃(01-12) with one added AlF₃ unit. The reacting atom is the added Al. It starts with 5 F as neighbours, of which 1 F is terminal.", "notation": "Each energy is that of its equation's right side less the left, so it's negative where energy is released. What isn't in square brackets is a gas.", "series": [{"series": "On fluorides and fluorinated surfaces, a metal atom takes 1 I in exchange for the surface's halide", "what_changes": "the surface", "here": "α-AlF₃(01-12) with one added AlF₃ unit"}, {"series": "On surfaces of AlF₃, a metal atom takes 1 I in exchange for the surface's halide", "what_changes": "the face or the site", "here": "α-AlF₃(01-12) with one added AlF₃ unit"}, {"series": "On α-AlF₃(01-12) with one added AlF₃ unit, one Al atom takes 1 of an anionic ligand in exchange for the surface's halide", "what_changes": "the ligand", "here": "I"}, {"series": "On α-AlF₃(01-12) with one added AlF₃ unit, one Al atom takes one I after another", "what_changes": "their number", "here": 1}], "method": {"slab": "The slab was cut from the crystal, at r²SCAN+rVV10's lattice, as a stoichiometric and nonpolar one whose ending the learned potential PET-MAD chose. Both its sides were relaxed in r²SCAN+rVV10 before its lowest atoms were held. One formula unit was then put on top, in the lowest place that the potential found, as a model of a rough surface. For this record DFT relaxed all but the 56 held atoms of the slab's 196 (Al₄₉F₁₄₇), in a periodic cell of 13.87 by 13.87 Å at 88° (1.92 nm²) that is 32.5 Å high.", "dft": "Plane-wave PAW DFT in our DFT code, with a cutoff of 570 eV (around which the plane waves fade out), the Γ point alone, Gaussian smearing of 0.02 eV and a dipole correction. Each gas is one molecule in a box, at the same cutoff. Structures were converged on r²SCAN+rVV10's own forces, to 0.03 eV/Å unless a doubt says otherwise, by our optimiser, in which a learned potential only chooses the next point. Each energy is then a single point with a search for lower electronic states, magnetic ones included. The values in HSE06-D3(BJ), rev-vdW-DF2, RPBE and ωB97M-V are such single points on r²SCAN+rVV10's structures, and not those methods' own minima or saddles. RPBE has no dispersion term, so can put a state that dispersion binds, as it does a large adsorbed molecule, far too high.", "search": "Each changed surface was searched with the potential PET-MAD-S 1.6, learned from r²SCAN without spin, with D3(BJ) added, in 144 to 480 relaxations from random starts, short hot dynamics, ligands placed anew and hops of anions. Only forms in which every ligand is whole and bonded to the reacting atom, and no other metal atom has moved by over 1.6 Å, were counted. Those counts include a deeper search, from new starts and with more moves of anions, for the surface without its Al atom and 3 F. The vacancy was also searched without the limit on moves, which gained 0.1 eV at most. Molecules' shapes and spins were searched with the learned potential OrbMol-v2. DFT relaxed the lowest one or few of each, and its own lowest is given. A lower form may exist.", "crystal": "The bulk crystal is AlF₃ in the space group R-3c, relaxed in r²SCAN+rVV10, with a 5×5×5 mesh of k-points."}, "known_errors": ["This sort missed our check against the temperatures at which chlorosilanes and TiCl₄ begin to etch fluoride powders, which tests only an order. Over 17 cases, the energy of an atom's whole removal from one flat face in r²SCAN+rVV10 put 28 of 38 like pairs (74%) in the measured order, where the mark was 75% and chance gives 50%. Those cases rest on seven slabs, and no other ligand or sort of surface was tested.", "A search with twice the effort and another seed led DFT to a form of one of the changed surfaces over 0.1 eV lower in 11 of 46 repeated cases (by up to 1.33 eV). Those repeats were made without any deeper search. On halides, slabs with 1.5 to 2.1 times the atoms changed 12 cases' energies by 0.076 eV on average (2.1% of their mean size), and by at most 0.22. VASP, on the same structures and where it found the same total moments, changed 26 cases' energies by 0.035 eV on average (1.3% of their mean size), and by at most 0.18. A finer k-mesh changed 24 cases' energies by 0.007 eV on average (0.2% of their mean size), and by at most 0.08.", "With two or more ligands on the atom, one search alone can miss a far lower form. ", "Molecules and crystals passed our check of the changes between like cases, against measured or tabulated enthalpies, which include the vibrations that these energies lack. r²SCAN+rVV10's mean errors, with their shares of the enthalpies' mean size, were 0.17 eV (5%) for 19 sublimations of halides, 0.10 eV (9%) for 13 gaseous dimers and adducts, 0.31 eV (33%) for 9 gas reactions that each exchange two to four F for Cl (half of it from InF₃ alone) and 0.33 eV (35%) for 4 reactions that form gaseous acetylacetonates. In the first two groups its values mostly lie above the enthalpies. On r²SCAN+rVV10's structures the four shares were 4, 8, 50 and 52% in HSE06-D3(BJ); 11, 10, 39 and 46% in rev-vdW-DF2; 43, 42, 41 and 53% in RPBE; 4, 5, 35 and 24% in ωB97M-V.", "Energies are electronic ones, extrapolated to no smearing, with no zero-point, thermal or entropy terms and no spin–orbit coupling. They hold for this slab and coverage, and the slab's size wasn't varied for this case.", "These are differences between minima. No barrier was calculated, nor any decomposition of the ligands, and each gas is the one written molecule, though some would condense or form larger ones."], "values": [{"quantity": "energy to take up the last ligand from its acid", "definition": "[the starting surface] + HI → [the surface with 1 I on its Al atom and 1 F fewer] + HF", "eV": {"r²SCAN+rVV10": 0.51, "HSE06-D3(BJ)": 0.33, "rev-vdW-DF2": 0.5, "RPBE": 0.47, "ωB97M-V": 0.46}, "agreement": "The 4 methods with dispersion agree on the sign, and span 0.18 eV, or 35% of r²SCAN+rVV10's value. RPBE, without dispersion, has the same sign as r²SCAN+rVV10."}, {"quantity": "energy for the atom to leave with its ligands", "definition": "[the surface with 1 I on its Al atom and 1 F fewer] → [the surface without its Al atom and 3 F] + AlF₂I", "eV": {"r²SCAN+rVV10": 3.33, "HSE06-D3(BJ)": 3.07, "rev-vdW-DF2": 2.7, "RPBE": 1.62, "ωB97M-V": 3.18}, "agreement": "The 4 methods with dispersion agree on the sign, and span 0.63 eV, or 19% of r²SCAN+rVV10's value. RPBE, without dispersion, has the same sign as r²SCAN+rVV10."}, {"quantity": "energy for the atom to leave as its plain halide", "definition": "[the starting surface] → [the surface without its Al atom and 3 F] + AlF₃", "eV": {"r²SCAN+rVV10": 3.51, "HSE06-D3(BJ)": 3.19, "rev-vdW-DF2": 2.85, "RPBE": 1.82, "ωB97M-V": 3.32}, "agreement": "The 4 methods with dispersion agree on the sign, and span 0.66 eV, or 19% of r²SCAN+rVV10's value. RPBE, without dispersion, has the same sign as r²SCAN+rVV10."}, {"quantity": "energy of the whole removal from this site", "definition": "[the starting surface] + HI → [the surface without its Al atom and 3 F] + AlF₂I + HF", "eV": {"r²SCAN+rVV10": 3.83, "HSE06-D3(BJ)": 3.41, "rev-vdW-DF2": 3.2, "RPBE": 2.09, "ωB97M-V": 3.64}, "agreement": "The 4 methods with dispersion agree on the sign, and span 0.63 eV, or 16% of r²SCAN+rVV10's value. RPBE, without dispersion, has the same sign as r²SCAN+rVV10."}, {"quantity": "energy of the whole removal from the bulk crystal", "definition": "[one Al atom's share of the bulk crystal] + HI → AlF₂I + HF", "eV": {"r²SCAN+rVV10": 3.75, "HSE06-D3(BJ)": 3.35, "rev-vdW-DF2": 3.18, "RPBE": 2.09, "ωB97M-V": 3.58}, "agreement": "The 4 methods with dispersion agree on the sign, and span 0.57 eV, or 15% of r²SCAN+rVV10's value. RPBE, without dispersion, has the same sign as r²SCAN+rVV10."}, {"quantity": "dimerisation energy of the product", "definition": "2 AlF₂I → (AlF₂I)₂", "eV": {"r²SCAN+rVV10": -2.11, "HSE06-D3(BJ)": -1.97, "rev-vdW-DF2": -1.79, "RPBE": -1.44, "ωB97M-V": -2.0}, "agreement": "The 4 methods with dispersion agree on the sign, and span 0.32 eV, or 15% of r²SCAN+rVV10's value. RPBE, without dispersion, has the same sign as r²SCAN+rVV10."}, {"quantity": "energy to take up the last ligand from another reagent", "definition": "[the starting surface] + SiI₄ → [the surface with 1 I on its Al atom and 1 F fewer] + SiFI₃", "eV": {"r²SCAN+rVV10": -0.07, "HSE06-D3(BJ)": -0.04, "rev-vdW-DF2": -0.01, "RPBE": -0.01, "ωB97M-V": -0.12}, "agreement": "The 4 methods with dispersion agree on the sign, and span 0.11 eV."}, {"quantity": "energy of the whole removal from this site by that reagent", "definition": "[the starting surface] + SiI₄ → [the surface without its Al atom and 3 F] + AlF₂I + SiFI₃", "eV": {"r²SCAN+rVV10": 3.26, "HSE06-D3(BJ)": 3.03, "rev-vdW-DF2": 2.7, "RPBE": 1.61, "ωB97M-V": 3.06}, "agreement": "The 4 methods with dispersion agree on the sign, and span 0.56 eV, or 17% of r²SCAN+rVV10's value. RPBE, without dispersion, has the same sign as r²SCAN+rVV10."}], "states": {"about": "All of these are r²SCAN+rVV10's, unless a key names another method. An atom's number is its place in the cell, and a bonded neighbour is any atom within about 1.3 times the sum of the covalent radii. A slab's gap and edges are those of the whole thin slab at its k-points, surface states and underside included, so they aren't the material's own. Where a molecule has no bound empty level, its LUMO is a state of its box. The dipole is the whole cell's, and is positive where its positive end is on top. Numbers differ from state to state. Positions are those of the reacting atom, its ligands and their bonded neighbours, or of the atoms around a vacancy, with the vacuum along +z.", "each": [{"state": "the starting surface", "formula": "Al₄₉F₁₄₇", "bonded_neighbours_Å": {"Al193": "F195 1.63, F181 1.83, F196 1.84, F194 1.84, F183 1.85"}, "bonds_that_tie_it_to_the_surface_Å": {"Al193": [1.83, 1.84, 1.84, 1.85]}, "bader_charges_e": {"Al193": 2.64}, "gap_eV": {"r²SCAN+rVV10": 6.67, "HSE06-D3(BJ)": 8.11}, "band_edges_from_the_vacuum_eV": {"r²SCAN+rVV10": {"highest_filled": -9.94, "lowest_empty": -3.27}, "HSE06-D3(BJ)": {"highest_filled": -11.13, "lowest_empty": -3.02}}, "dipole_e_Å": 0.18, "positions_Å": "F181 3.50 0.83 16.38; F183 1.04 3.36 16.57; Al193 2.30 2.06 16.99; F194 1.07 0.82 16.41; F195 2.34 2.02 18.61; F196 3.59 3.25 16.41"}, {"state": "the surface with 1 I on its Al atom and 1 F fewer", "formula": "Al₄₉IF₁₄₆", "other_starts_relaxed_by_dft_lie_higher_by_eV": [0.27, 0.29, 0.29], "bonded_neighbours_Å": {"Al193": "F181 1.84, F195 1.86, F194 1.86, F183 1.87, I196 2.44"}, "bonds_that_tie_it_to_the_surface_Å": {"Al193": [1.84, 1.86, 1.86, 1.87]}, "ligands'_bonds_to_metal_atoms_Å": ["I: I196–Al193 2.44"], "rise_from_its_starting_place_Å": 0.05, "bader_charges_e": {"Al193": 2.55, "I196": -0.73}, "gap_eV": {"r²SCAN+rVV10": 4.31, "HSE06-D3(BJ)": 5.03}, "band_edges_from_the_vacuum_eV": {"r²SCAN+rVV10": {"highest_filled": -7.43, "lowest_empty": -3.12}, "HSE06-D3(BJ)": {"highest_filled": -7.9, "lowest_empty": -2.87}}, "dipole_e_Å": 0.34, "positions_Å": "F181 3.50 0.83 16.38; F183 1.05 3.36 16.57; Al193 2.30 2.06 17.03; F194 1.08 0.82 16.40; F195 3.58 3.25 16.41; I196 2.36 1.99 19.47"}, {"state": "HI", "formula": "HI", "bonded_neighbours_Å": {"H1": "I2 1.61"}, "bader_charges_e": {"H1": -0.06, "I2": 0.06}}, {"state": "HF", "formula": "HF", "bonded_neighbours_Å": {"H1": "F2 0.92"}, "bader_charges_e": {"H1": 0.72, "F2": -0.72}}, {"state": "the surface without its Al atom and 3 F", "formula": "Al₄₈F₁₄₄", "bonded_neighbours_Å": {"F180": "Al35 1.66", "F192": "Al45 1.66", "Al45": "F192 1.66, F173 1.84, F169 1.84, F182 1.85, F174 1.86, F168 1.90", "Al34": "F150 1.73, F173 1.76, F149 1.76, F148 1.76, F152 1.76", "Al47": "F146 1.73, F65 1.75, F169 1.76, F145 1.76, F175 1.76", "F182": "Al16 1.76, Al45 1.85", "Al16": "F101 1.73, F102 1.75, F100 1.76, F182 1.76, F103 1.76"}, "gap_eV": {"r²SCAN+rVV10": 6.76, "HSE06-D3(BJ)": 8.2}, "dipole_e_Å": 0.0, "positions_Å": "Al16 -2.95 3.88 14.53; Al34 3.98 3.88 14.53; Al45 0.55 3.86 14.92; Al47 0.38 0.41 14.53; F180 3.59 0.81 16.50; F182 -1.21 4.09 14.41; F192 0.24 4.27 16.49"}, {"state": "AlF₂I", "formula": "AlIF₂", "bonded_neighbours_Å": {"Al1": "F3 1.63, F2 1.63, I4 2.43"}, "bader_charges_e": {"Al1": 2.48, "F2": -0.87, "F3": -0.87, "I4": -0.73}, "homo_lumo_gap_eV": {"r²SCAN+rVV10": 5.48, "HSE06-D3(BJ)": 5.95}, "positions_Å": "Al1 8.23 8.11 7.44; F2 9.34 8.62 6.36; F3 6.66 8.11 7.00; I4 8.90 7.37 9.66"}, {"state": "AlF₃", "formula": "AlF₃", "bonded_neighbours_Å": {"Al1": "F4 1.63, F3 1.63, F2 1.63"}, "bader_charges_e": {"Al1": 2.6, "F4": -0.87}}, {"state": "(AlF₂I)₂", "formula": "Al₂I₂F₄", "bonded_neighbours_Å": {"Al1": "F2 1.63, F3 1.80, F7 1.80, I4 2.43", "Al5": "F6 1.63, F7 1.80, F3 1.80, I8 2.43"}, "bader_charges_e": {"Al1": 2.52, "Al5": 2.52, "F7": -0.91, "I8": -0.74}}, {"state": "SiI₄", "formula": "SiI₄", "bonded_neighbours_Å": {"Si1": "I5 2.44, I3 2.44, I2 2.44, I4 2.44"}, "bader_charges_e": {"Si1": 2.04, "I5": -0.51}}, {"state": "SiFI₃", "formula": "SiI₃F", "bonded_neighbours_Å": {"Si1": "F2 1.58, I5 2.42, I3 2.42, I4 2.42"}, "bader_charges_e": {"Si1": 2.5, "F2": -0.87, "I5": -0.54}}]}, "run_times": ["r²SCAN+rVV10 relaxation in our DFT code, with the learned potential PET-MAD choosing the steps, 7 runs (192 to 196 atoms): 95 to 156 s each on 16 vCPUs (AMD EPYC).", "r²SCAN+rVV10 single point in our DFT code, with a search for lower electronic states, 7 runs (192 to 196 atoms): 100 to 183 s each on 16 vCPUs (AMD EPYC, Intel Xeon).", "search for low forms with the learned potential PET-MAD and D3(BJ), 5 runs (192 to 196 atoms): 2,255 to 7,269 s each on 16 vCPUs (AMD EPYC, Intel Xeon).", "search for low forms with the learned potential PET-MAD and D3(BJ) (196 atoms): 4,768 s on 32 vCPUs (AMD EPYC).", "rev-vdW-DF2 single point in our DFT code, with a search for lower electronic states, 4 runs (192 to 196 atoms): 68 to 82 s each on 16 vCPUs (AMD EPYC).", "RPBE single point in our DFT code, with a search for lower electronic states, 4 runs (192 to 196 atoms): 53 to 93 s each on 16 vCPUs (AMD EPYC, Intel Xeon).", "HSE06-D3(BJ) single point in our DFT code, with a search for lower electronic states, 2 runs (196 atoms): 17 to 18 s each on one H200.", "ωB97M-V single point in our DFT code, with a search for lower electronic states, 2 runs (196 atoms): 51 to 52 s each on one H200.", "search for a molecule's low forms with the learned potential OrbMol-v2, 7 runs (2 to 7 atoms): 9 to 29 s each on 8 vCPUs (AMD EPYC).", "r²SCAN+rVV10 relaxation of a molecule in our DFT code, with the learned potential OrbMol-v2 choosing the steps, 7 runs (2 to 8 atoms): 12 to 20 s each on 16 vCPUs (AMD EPYC).", "r²SCAN+rVV10 single point of a molecule in our DFT code, with a search for lower electronic states, 6 runs (2 to 5 atoms): 29 to 56 s each on 8 vCPUs (AMD EPYC).", "rev-vdW-DF2 single point of a molecule in our DFT code, with a search for lower electronic states, 6 runs (2 to 5 atoms): 18 to 25 s each on 8 vCPUs (AMD EPYC).", "RPBE single point of a molecule in our DFT code, with a search for lower electronic states, 6 runs (2 to 5 atoms): 9 to 17 s each on 8 vCPUs (AMD EPYC).", "HSE06-D3(BJ) single point of a molecule in our DFT code, with a search for lower electronic states, 4 runs (2 to 4 atoms): 19 to 36 s each on 8 vCPUs (AMD EPYC).", "ωB97M-V single point of a molecule in our DFT code, with a search for lower electronic states, 4 runs (2 to 4 atoms): 63 to 90 s each on 8 vCPUs (AMD EPYC).", "HSE06-D3(BJ) single point in our DFT code, with a search for lower electronic states, 2 runs (192 atoms): 418 to 428 s each on 16 vCPUs (AMD EPYC).", "ωB97M-V single point in our DFT code, with a search for lower electronic states, 2 runs (192 atoms): 1,727 to 2,219 s each on 16 vCPUs (AMD EPYC).", "r²SCAN+rVV10 single point of a molecule in our DFT code, with a search for lower electronic states (8 atoms): 30 s on 16 vCPUs (AMD EPYC).", "rev-vdW-DF2 single point of a molecule in our DFT code, with a search for lower electronic states (8 atoms): 18 s on 16 vCPUs (AMD EPYC).", "RPBE single point of a molecule in our DFT code, with a search for lower electronic states (8 atoms): 11 s on 16 vCPUs (AMD EPYC).", "HSE06-D3(BJ) single point of a molecule in our DFT code, with a search for lower electronic states, 3 runs (5 to 8 atoms): 11 to 17 s each on one H200.", "ωB97M-V single point of a molecule in our DFT code, with a search for lower electronic states, 3 runs (5 to 8 atoms): 16 to 20 s each on one H200.", "r²SCAN+rVV10 single point of the bulk crystal in our DFT code, with a search for lower electronic states (8 atoms): 4 s on 16 vCPUs (AMD EPYC).", "rev-vdW-DF2 single point of the bulk crystal in our DFT code, with a search for lower electronic states (8 atoms): 4 s on 16 vCPUs (AMD EPYC).", "RPBE single point of the bulk crystal in our DFT code, with a search for lower electronic states (8 atoms): 3 s on 16 vCPUs (AMD EPYC).", "HSE06-D3(BJ) single point of the bulk crystal in our DFT code, with a search for lower electronic states (8 atoms): 42 s on 16 vCPUs (AMD EPYC).", "ωB97M-V single point of the bulk crystal in our DFT code, with a search for lower electronic states (8 atoms): 23 s on one H200."]}